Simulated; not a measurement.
{"formula": "CaSn3", "space_group": "Pm-3m", "property": "surface energy and work function", "of": {"face": "(1 0 0)", "termination": "half a plane of Sn, with CaSn at 2.37 Å beneath it as cut"}, "method": {"name": "r²SCAN on a slab", "program": "dft", "known_error": "In our r²SCAN tests, work functions were 0.2 eV too low on average and up to 0.7 (37 faces of 16 crystals), and five elements' mean surface energies within 21% of measurement; compounds' are untested."}, "notes": ["The surface stress is rough: in our test on one face of a metal, it went from 0.8 to 1.9 N/m with the mesh and the thickness.", "The cut leaves half of one plane on each side, and a face that ends in a whole plane can have very different values.", "The cut breaks 26.7 Sn–Sn (3.35 Å) and 17.8 Ca–Sn (3.35 Å) bonds per nm², for the two new faces together.", "The slab is bare and stoichiometric. A learned potential (PET-OMat) chose its cut and starting positions, from which r²SCAN relaxed it. A reconstruction may have been missed, and no other thickness was tried.", "The values leave out spin–orbit coupling.", "The remaining notes are on the crystal's structure and ground state.", "r²SCAN puts grey tin, the reference for Sn, about 0.1 eV per atom too far below white tin, the metal (against the real difference in Mehl et al., arXiv:2010.07168). So a metal's formation energy can be about 0.1 eV too high for each Sn atom, as our fit to measured intermetallics also finds, with a wide scatter. That changes its energy above the hull only where elemental Sn is a competing phase."], "caution": "The crystal's structure or ground state is in some doubt; see the notes after the results.", "values": {"surface_energy_J_per_m2": 0.6, "work_function_eV": 4.29, "tensile_surface_stress_averaged_over_directions_N_per_m": 0.2, "outer_atoms_move_out_from_slab_middle_A": {"Sn": -0.12}}, "structure": {"cell": {"a": 4.739}, "sites": [["Ca", "1a", 0, 0, 0], ["Sn", "3c", 0, 0.5, 0.5]], "relaxed_in": "r²SCAN", "starting_structure": "a measured one from the Crystallography Open Database", "slab": {"atoms": 24, "thickness_A": 14.2, "surface_cell": {"a": 4.74, "b": 9.48, "gamma": 90.0}}}, "ground_state": {"method": "r²SCAN", "program": "dft", "energy_above_hull_meV_per_atom": 53, "magnetic_order": "none"}, "notes_on_the_results": {"notes": ["Another cut of this face gives 0.54 J/m², as the mean of its two sides.", "The remaining notes are on the crystal's structure and ground state.", "Learned potentials relaxed some other structures of this formula and put them higher, and DFT didn't calculate them, so one may still be lower."]}, "run_times": {"this_property": ["The learned potential PET-OMat, first guess at the structure, which DFT may not use (4 atoms): 8 s on 4 vCPUs (AMD EPYC).", "The learned potential PET-OMat, screening and relaxations of candidate slabs, 3 runs (at most 112 atoms): from 26 s (1 face) to 73 s (9 faces) on 16 vCPUs, summing to 2.2 min.", "r²SCAN relaxation in a fixed cell, 5 runs (cell with vacuum): from 14 s (12 atoms, 64 k-points, 5 steps) to 70 s (24 atoms, 32 k-points, 8 steps) on 16 vCPUs (AMD EPYC), summing to 3.4 min.", "r²SCAN single point, 4 runs (cell with vacuum): from 15 s (24 atoms, 81 k-points) to 54 s (40 atoms, 54 k-points) on 16 vCPUs (AMD EPYC), summing to 2.7 min.", "r²SCAN single point, 6 runs: from 21 s (4 atoms, 2,016 k-points) to 74 s (8 atoms, 1,080 k-points) on 4 vCPUs (AMD EPYC), summing to 4.6 min.", "Together these used 2.5 vCPU-hours.", "These runs were for 5 cuts of its faces together."]}}